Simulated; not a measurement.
{"formula": "LaHf2Pd9", "space_group": "P4/mmm", "property": "relaxed structure and formation energy", "method": {"name": "r²SCAN", "program": "dft", "known_error": "On alloys and other crystals with few anions or none in our tests, it missed measured formation enthalpies by 0.05 eV per atom and volumes by 1.5% on average. Its competing phases and elements may have used any of our builds. Put on one zero, their energies agreed within 0.13 meV per atom in nine of ten, but about one magnetic run in fifty ended in another state."}, "notes": ["A learned potential took the relaxation's first steps, and DFT finished it. No distortion of lower symmetry was looked for, except any that an order of spins or orbitals brings, so the crystal may be unstable against one.", "The values with spin–orbit coupling rest on a further run, with no atom moved. All the others leave it out.", "The hull is built from a list of measured and predicted phases of these elements, in the same method. Most of those were relaxed by a learned potential and then loosely by DFT, which in a few left the potential's cell as it was.", "In our tests the cohesive energies of 22 transition metals missed by 0.4 eV per atom on average, and a compound carries its elements' errors in proportion.", "The states at the Fermi level are averaged over about 0.1 eV.", "A label such as Pd1 counts that element's sites, in the structure's order.", "The formation energy is relative to double hcp La, hcp Hf and fcc Pd (ferromagnetic in r²SCAN, unlike the real metal; the moments lower that metal by about 10 meV per Pd atom).", "Our list of phases has no other structure of this formula, so none was compared."], "values": {"formation_energy_eV_per_atom": -0.854, "energy_above_hull_meV_per_atom": 6, "cohesive_energy_eV_per_atom": 5.32, "band_gap_eV": 0.0, "states_at_fermi_level_per_eV_per_atom": 0.13, "unenhanced_sommerfeld_coefficient_mJ_per_K2_per_mol_of_atoms": 0.32, "density_g_per_cm3": 12.08, "volume_Å3_per_atom": 16.65, "magnetic_order": "none", "formation_energy_with_spin_orbit_eV_per_atom": -0.852, "band_gap_with_spin_orbit_eV": 0.0, "states_at_fermi_level_with_spin_orbit_per_eV_per_atom": 0.14, "dimensions_of_bonding": 3, "is_polar": false, "nearest_neighbours_Å": {"Hf–Pd": 2.77, "Pd–Pd": 2.8, "La–Pd": 2.87}, "neighbours": {"La": "12 Pd (4 at 2.87 and 8 at 3.00 Å) [cuboctahedron]", "Hf": "12 Pd (4 at 2.77, 4 at 2.83 and 4 at 2.87 Å) [cuboctahedron]", "Pd1": "4 La at 2.87 Å and 8 Pd at 3.00 Å [cuboctahedron]", "Pd2": "8 Pd (4 at 2.80 and 4 at 2.87 Å) and 4 Hf at 2.83 Å [cuboctahedron]", "Pd3": "8 Pd at 2.80 Å and 4 Hf at 2.87 Å [cuboctahedron]", "Pd4": "2 Hf at 2.77 Å, 8 Pd (2 at 2.80, 4 at 2.87 and 2 at 3.00 Å) and 2 La at 3.00 Å [cuboctahedron]"}, "shortest_distances_of_other_pairs_Å": {"Hf–Hf": 3.94}, "lowest_mixture_of_other_formulas": [{"formula": "HfPd3", "space_group": "P6_3/mmc", "share_of_atoms": 0.667, "formation_energy_eV_per_atom": -0.881, "structure_is_from": "the Materials Project"}, {"formula": "LaPd3", "space_group": "Pm-3m", "share_of_atoms": 0.333, "formation_energy_eV_per_atom": -0.82, "structure_is_from": "the Materials Project"}], "energy_above_that_mixture_meV_per_atom": 6}, "structure": {"cell": {"a": 4.053, "c": 12.165}, "sites": [["La", "1a", 0, 0, 0], ["Hf", "2g", 0, 0, 0.3379], ["Pd", "1c", 0.5, 0.5, 0], ["Pd", "2e", 0, 0.5, 0.5], ["Pd", "2h", 0.5, 0.5, 0.341], ["Pd", "4i", 0, 0.5, 0.1822]], "relaxed_in": "r²SCAN", "before_relaxation": {"source": "a calculated one from the Alexandria database", "space_group": "P4/mmm", "cell": {"a": 4.082, "c": 12.262}, "sites": [["La", "1a", 0, 0, 0], ["Hf", "2g", 0, 0, 0.3369], ["Pd", "1c", 0.5, 0.5, 0], ["Pd", "2e", 0, 0.5, 0.5], ["Pd", "2h", 0.5, 0.5, 0.3406], ["Pd", "4i", 0, 0.5, 0.1814]]}}, "notes_on_the_results": {"notes": ["The relaxed crystal is itself among the listed phases, one from Alexandria.", "No lower state came from starting with parallel spins."]}, "run_times": {"relaxation_and_ground_state": ["The learned potential PET-MAD, first guess at the structure, which DFT may not use (12 atoms): 14 s on 4 vCPUs (AMD EPYC).", "r²SCAN single point, 5 runs (12 atoms): from 19 s (50 k-points, spin-polarised) to 47 s (432 k-points) on 4 vCPUs (Intel Xeon), summing to 2.9 min.", "r²SCAN relaxation (12 atoms, 243 k-points, 5 steps): 14 s on 16 vCPUs (Intel Xeon).", "r²SCAN single point with band energies (12 atoms, 256 k-points, bands at 130 k-points): 22 s on 16 vCPUs (Intel Xeon).", "r²SCAN single point with density of states (12 atoms, 147 k-points, 1,176-point k-mesh for the density of states): 18 s on 16 vCPUs (Intel Xeon).", "r²SCAN+SOC single point with density of states (12 atoms, 147 k-points, 1,176-point k-mesh for the density of states): 73 s on 16 vCPUs (Intel Xeon).", "Together these used 46 vCPU-minutes."]}}